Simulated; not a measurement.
{"fragment": "Al(dmap)(CH3)", "formula": "AlC6H15NO", "abbreviations": {"dmap": "1-dimethylamino-2-propoxide, C5H12NO"}, "face": "NiAl(100)", "about": "Part of a network of reactions for the thermal atomic layer deposition of NiAl on itself. The slab was cut from the crystal at rev-vdW-DF2's lattice (a = 2.881 Å), and is 8.6 Å thick, with its lowest 57% of atoms held and Al outermost. In rev-vdW-DF2 its surface energy is 26% above that of the lowest face that was tried, (110), at chemical potentials midway between those of the film's equilibria with its two neighbouring solids. In rev-vdW-DF2's tests of this slab with Cl, CO and an adatom, a finer k-mesh than the energies' moved an energy of adsorption by up to 0.02 eV (1.4%), a wider cell (where the site was the same) by 0.007 eV (0.4%), and more held layers by 0.03 eV (1.9%), where the percentages are of those energies' mean size.", "method": "Plane-wave PAW DFT. rev-vdW-DF2 made the structures and vibrations, from starts that learned potentials proposed, and r²SCAN+rVV10, optB88-vdW and RPBE are single points on those structures. optB88-vdW is close kin to rev-vdW-DF2, so their agreement shows little, and RPBE has no dispersion, so it binds large fragments too weakly. A star marks what is adsorbed. Each fragment is alone in its cell on a clean face, where a film that grows is crowded and rough. Energies are electronic, with no zero-point energy unless they say so. The slab is Al48Ni36, with its lowest 48 atoms held, in a cell of 1.00 nm² by 27.5 Å, with a dipole correction. Its k-mesh is 2×2 shifted for structures and 3×3 shifted for energies, which are extrapolated from a Gaussian smearing of 0.2 eV. Each energy had a search for lower electronic states. rev-vdW-DF2's also tested for a magnet, and the other methods have spin only where it found one. Free molecules and solids were relaxed in rev-vdW-DF2 too, in cells and meshes of their own, and each method has one cutoff for them and the slab. Atoms count as bonded within 1.22 times the sum of their covalent radii plus 0.1 Å, and hollows of different stacking aren't told apart. Wavenumbers are with the slab held still, so by the reduced mass the stretch of a bond to one of its atoms is too low, by up to about half where that atom is much the lighter.", "search": "The learned potential PET-MAD relaxed 112 starts, which were made by docking it at random sites. It then tried 96 changes to the lowest. Another learned potential relaxed 144 more starts. DFT relaxed 5 of the proposed structures.", "known_errors": ["Against 9 binding energies of H, O and small molecules on Ru, Rh and Ir, derived from measurements, the mean absolute error was 0.33 eV (29% of the mean size) in rev-vdW-DF2, 0.49 (43%) in r²SCAN+rVV10, 0.33 (29%) in optB88-vdW and 0.29 (25%) in RPBE. In rev-vdW-DF2, all of them were too strong. RPBE's error is mostly that of NH₃ and two alkanes, which it binds too weakly or not at all. In rev-vdW-DF2, 7 differences between them of over 0.2 eV (0.61 on average) were 25% off, and 100% had the right sign. So rev-vdW-DF2 missed our pass mark (0.2 eV and 25%, with differences under 50% off and 85% right in sign). Trends between faces are barely tested. No measured case had a halogen, a precursor or a large ligand, or was on Mo or a compound.", "In all 26 whole reactions that were checked against tabulated enthalpies (of metal halides, carbonyls and RuO₄), all four methods put the way from the gaseous precursor to the film too far uphill, by a mean 1.6 to 1.9 eV a molecule (47% to 57% of the mean size). Their spread doesn't show this error, and how it's shared among the steps is unknown.", "A random 75 early fragments were searched again, about three times as hard and from another seed. In rev-vdW-DF2 that found a state over 0.1 eV lower (3% of a mean formation energy) in 6 of them, by at most 0.8 eV. The larger ones among them had had about 50 to 65 starts on PET-MAD, where later ones have 112."], "first_starts_that_became_something_else_on_PET-MAD": {"Al(dmap)* + CH3*": 10}, "formation_energy_eV": {"reaction": "Al(solid) + 6 CH4(g) + H2O(g) + NH3(g) → Al(dmap)(CH3)* + 7 H2(g)", "r²SCAN+rVV10": 2.27, "optB88-vdW": 1.43, "RPBE": 4.41, "signs": "agree"}, "in_rev-vdW-DF2": {"bonded": "Al to 2 Al; O to 1 Al", "bonds_to_the_slab_Å": {"Al1–Al(s)": [2.54, 3.11], "O12–Al(s)": [1.91]}, "own_bonds_Å": {"Al1–C2": 1.99, "C6–C10": 1.52, "Al1–O12": 1.9, "C10–O12": 1.45, "C10–C13": 1.54, "Al1–N16": 2.11, "C13–N16": 1.49, "N16–C17": 1.48, "N16–C21": 1.48}, "bader_charge_e": -0.62, "bader_charges_e": {"Al1": 1.22, "C2": -0.7, "C6": 0.01, "C10": 0.46, "O12": -1.43, "C13": 0.29, "N16": -1.11, "C17": 0.27, "C21": 0.3}, "work_function_eV": {"clean": 4.22, "with_it": 2.6}, "largest_move_of_a_slab_atom_Å": 0.16, "poses_and_their_eV_above_it_on_the_structures_mesh": [["Al to 2 Al; O to 1 Al", 0.0], ["Al to 2 Al; O to 1 Al", 0.02], ["Al to 4 Al; C to 1 Al; O to 1 Al", 0.29]], "structure_Å": "Al1 0.00 0.00 2.41; C2 1.02 1.27 3.55; H3 1.97 0.82 3.89; H4 0.48 1.62 4.45; H5 1.29 2.17 2.98; C6 -3.41 1.75 3.45; H7 -4.10 1.59 4.29; H8 -3.99 2.15 2.61; H9 -2.65 2.50 3.74; C10 -2.74 0.44 3.07; H11 -3.50 -0.27 2.68; O12 -1.75 0.63 2.03; C13 -2.03 -0.16 4.29; H14 -1.54 0.65 4.86; H15 -2.77 -0.64 4.96; N16 -0.98 -1.13 3.90; C17 -1.59 -2.38 3.40; H18 -2.17 -2.86 4.21; H19 -0.79 -3.06 3.06; H20 -2.25 -2.18 2.55; C21 -0.09 -1.44 5.04; H22 -0.66 -1.94 5.84; H23 0.71 -2.11 4.69; H24 0.36 -0.52 5.43; Al(s) 0.47 -1.01 0.12; Al(s) -2.03 0.66 0.14"}, "doubts": ["Some of these results are doubtful; see the notes after them."], "notes_on_the_results": {"doubts": ["In DFT 2 of its 5 starts didn't stay whole, and the lowest of those became Al(dmap)* + CH3*, so this minimum may be a high and short-lived one, whose energy is no guide to how strongly the face binds it."]}, "run_times": ["a search for a fragment's poses with the learned potential PET-MAD (108 atoms): 725 s on 16 vCPUs (Intel Xeon).", "relaxations with a learned potential, and not DFT (108 atoms): 44 s on one shared H100.", "rev-vdW-DF2 relaxation of a slab, 6 runs (84 to 108 atoms): 53 to 460 s each on 16 vCPUs (AMD EPYC, Intel Xeon).", "rev-vdW-DF2 single point on a slab, with a search for lower electronic states, 3 runs (84 to 108 atoms): 37 to 272 s each on 16 vCPUs (AMD EPYC, Intel Xeon).", "r²SCAN+rVV10 single point on a slab, with a search for lower electronic states, 2 runs (84 to 108 atoms): 130 to 281 s each on 16 vCPUs (AMD EPYC, Intel Xeon).", "optB88-vdW single point on a slab, with a search for lower electronic states, 2 runs (84 to 108 atoms): 73 to 162 s each on 16 vCPUs (Intel Xeon).", "RPBE single point on a slab, with a search for lower electronic states, 2 runs (84 to 108 atoms): 31 to 44 s each on 16 vCPUs (AMD EPYC, Intel Xeon).", "rev-vdW-DF2 force constants of an adsorbate by finite differences in the DFT code, 4 runs (108 atoms): 493 to 1,127 s each on 16 vCPUs (AMD EPYC, Intel Xeon)."]}